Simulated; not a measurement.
{"material": "amorphous SiO₂/largely crystalline HfO₂ with an oxide layer of Rb", "family": "dipole layers between amorphous silica and largely crystalline hafnia", "design": {"dopant": "Rb", "codopant": null, "share": 50}, "added_cations_1e14_per_cm2": {"Rb": 7.26}, "method": "Learned potentials made this structure. NEP89 quenched the two films, and PET-MAD relaxed them, and then, with every mass set to 25 u, melted the middle of the stack at 5000 K, held it at 3200 K for 4.5 ps, cooled it to 1400 K in 9 ps and then to 100 K, and relaxed it. r²SCAN at 500 eV (PAW, Γ point, dipole correction) then relaxed it for up to 12 steps, towards 0.12 eV/Å. Atoms tagged 0 stayed where the potentials put them, and those tagged 2 moved as one body. The undoped stacks' and crystalline oxides' values were calculated beforehand in the DFT code, with the same PAW files. A threshold shift is the vacuum step of a blank, which is the same stack with a layer of HfO₂, less this stack's.", "check_against_measurements": "This method missed its check: for six elements, differences between mean shifts were 0.32 V off, where 0.25 was allowed and predicting no change gives 0.44. That supports a large change's direction, and not its size. The other quantities are unchecked. No measured shift was compared for Rb.", "limits": "There is no silicon channel, gate metal or fixed charge, and the layer was put at the interface by hand. The potentials have no explicit long-range electrostatics. PET-MAD's energies favour large dipoles more than r²SCAN's do, so it probably exaggerates differences between layers. The slab's free faces can set its gap. The melt's height is fixed by an assumed volume for each oxide, which the added thickness mostly repeats.", "note": "This is one small glass. Its step scatters from glass to glass by 0.6 to 1.2 V, depending on the layer, so only the mean of many is a prediction. A state's shares are as the DFT code divides it among the atoms, and another division would give other shares.", "zero_of_the_shifts": "The blank only adds HfO₂ to HfO₂, which should shift nothing, yet its vacuum step lies 0.26 ± 0.05 V from that of the stack with no layer, for an unknown cause. So the zero of these shifts is unsure by about that much, and those from the blank were mostly more negative than the measured ones.", "threshold_shift_of_all_cells_V": {"mean": -2.166, "standard_error": 0.126, "cells": 112, "mean_from_the_stack_with_no_layer": -1.906}, "r2SCAN": {"vacuum_step_hafnia_less_silica_eV": 2.588, "slab_gap_eV": 1.625, "highest_filled_state_shares": {"Si": 0.0, "O": 0.93, "Hf": 0.04, "Rb": 0.03}, "lowest_empty_state_shares": {"Si": 0.26, "O": 0.71, "Hf": 0.0, "Rb": 0.03}, "threshold_shift_V": -3.55, "largest_force_left_eV_per_angstrom": 2.0, "dopants": {"Rb": {"effective_coordination_number": 5.66, "oxygen_bond_angstrom": 2.857, "share_of_its_oxygens_on_Si": 0.56, "share_of_its_oxygens_on_Hf": 0.47}}, "Si_O_Si_bridges": 47, "oxygens_on_one_Si": 3, "O_O_bonds": 0}, "structure_from_the_learned_potentials": {"cell_angstrom": [10.5, 10.5, 29.0], "elements": "Si O Si O O Si Si O Si O O O O Si O Si O O O O Si O Si O O Si Si Si O O O O Si O O Si O O O Si O O O Si O Si O O O O O O O Si Si O O O O O O O Si Si Si O Si O O Si O O Hf Hf Hf Hf Hf O O O Hf Hf O Hf Hf O O O O O O Hf O O O O O O Hf Hf O Hf O O O O O O Hf O O O Hf O Hf O Hf Hf O O O O O Hf O Hf O O O O O Hf Hf O Hf Hf O O O O O O O O Rb Rb Rb Rb Rb O Rb O O Rb O Rb", "tags": "111100101001000000000101111000010101001010100010101100110001111111110011222122222111221121121212111112121112121222121121221212121221122121112122111111111111", "positions_angstrom": [[7.016, 4.758, 8.898], [5.141, 2.457, 11.617], [1.469, 0.758, 11.92], [0.001, 8.938, 10.097], [0.617, 8.298, 5.578], [5.634, 7.336, 8.259], [5.331, 4.033, 11.25], [6.863, 6.361, 8.708], [10.286, 9.108, 11.715], [8.092, 10.269, 7.654], [0.619, 5.64, 5.714], [5.025, 7.908, 9.612], [3.835, 1.949, 5.088], [0.667, 4.243, 6.544], [4.625, 6.351, 7.432], [8.202, 0.136, 6.06], [4.425, 3.103, 7.329], [7.179, 9.641, 5.248], [0.771, 4.534, 8.142], [8.822, 2.155, 8.288], [4.677, 1.736, 8.168], [5.65, 4.231, 9.657], [8.435, 2.931, 6.922], [2.608, 9.037, 9.432], [6.672, 4.515, 12.076], [2.916, 6.054, 11.325], [4.258, 1.181, 11.063], [1.352, 7.004, 6.174], [7.817, 1.752, 5.937], [5.42, 7.312, 5.086], [9.778, 3.491, 6.222], [9.969, 7.574, 12.252], [3.579, 0.453, 5.731], [6.769, 0.452, 12.818], [2.006, 3.444, 6.111], [3.876, 8.718, 10.384], [9.753, 10.49, 5.579], [1.272, 7.04, 7.807], [3.404, 7.604, 11.526], [5.799, 8.831, 5.653], [4.611, 10.072, 10.926], [2.869, 7.014, 5.625], [3.06, 1.101, 12.141], [7.788, 0.97, 8.703], [6.238, 1.427, 8.492], [0.658, 9.84, 6.076], [8.188, 4.353, 9.975], [2.009, 0.063, 5.521], [10.485, 6.104, 10.054], [0.725, 9.852, 7.685], [7.91, 0.567, 10.235], [9.159, 10.152, 12.188], [3.978, 0.544, 7.309], [3.627, 3.347, 5.934], [10.441, 6.121, 11.678], [1.279, 0.62, 10.208], [5.976, 8.555, 7.246], [4.214, 4.76, 5.335], [7.401, 4.099, 7.445], [1.498, 5.803, 12.161], [1.185, 9.675, 12.363], [3.869, 1.728, 9.581], [8.155, 4.02, 11.59], [1.148, 5.913, 8.935], [7.962, 0.793, 11.875], [4.038, 4.934, 11.716], [1.152, 9.765, 9.268], [9.366, 4.99, 12.194], [4.566, 9.791, 5.17], [4.319, 6.324, 5.83], [0.666, 1.873, 12.639], [2.534, 5.774, 9.763], [6.918, 4.4, 22.382], [9.505, 2.647, 23.48], [4.255, 9.649, 23.473], [2.816, 4.308, 18.589], [9.507, 9.647, 23.478], [8.358, 0.9, 23.906], [5.509, 6.148, 21.897], [2.787, 6.149, 22.093], [1.671, 4.4, 22.384], [5.287, 6.161, 19.779], [4.089, 2.797, 18.051], [0.16, 2.617, 19.706], [9.504, 6.146, 23.48], [5.549, 4.403, 23.857], [9.488, 0.934, 20.196], [1.497, 4.344, 20.264], [0.298, 7.902, 23.846], [4.25, 7.832, 19.674], [6.878, 6.055, 18.518], [1.671, 7.9, 22.377], [9.45, 6.9, 18.485], [8.357, 4.4, 23.908], [6.718, 9.815, 18.231], [0.298, 4.395, 23.854], [4.392, 5.648, 17.805], [1.471, 0.982, 20.279], [5.993, 5.94, 16.482], [2.927, 0.982, 17.894], [4.133, 0.907, 19.856], [6.92, 7.895, 22.378], [5.116, 6.131, 14.801], [2.784, 2.652, 22.097], [6.656, 0.885, 20.327], [6.697, 2.42, 18.348], [7.19, 7.572, 16.439], [0.26, 2.642, 21.898], [5.242, 2.589, 19.799], [8.039, 6.146, 22.086], [6.784, 7.955, 20.187], [5.505, 2.658, 21.897], [6.921, 0.9, 22.379], [2.784, 9.651, 22.085], [0.366, 9.837, 19.693], [5.547, 0.901, 23.845], [8.023, 0.805, 18.867], [5.156, 9.654, 19.579], [8.358, 7.893, 23.906], [9.187, 9.569, 18.507], [8.034, 2.652, 22.092], [3.108, 7.904, 23.904], [1.32, 10.209, 17.995], [4.255, 2.651, 23.483], [1.115, 7.941, 20.164], [1.669, 0.9, 22.379], [9.183, 2.401, 18.117], [3.108, 0.898, 23.904], [1.42, 5.679, 18.042], [0.257, 9.651, 21.893], [5.549, 7.9, 23.849], [7.788, 8.006, 18.358], [7.848, 4.098, 18.509], [3.107, 4.403, 23.914], [4.256, 6.15, 23.482], [0.303, 6.086, 19.663], [5.507, 9.646, 21.89], [7.386, 4.479, 16.514], [4.147, 4.427, 20.111], [6.708, 4.232, 20.227], [0.264, 6.145, 21.9], [2.928, 1.233, 15.949], [0.298, 0.895, 23.852], [8.031, 9.647, 22.096], [0.225, 2.986, 10.182], [6.866, 7.792, 13.454], [4.031, 9.687, 14.721], [5.89, 2.087, 15.823], [9.855, 5.889, 16.019], [1.506, 2.731, 18.181], [2.831, 3.365, 14.259], [9.506, 4.417, 19.65], [8.397, 2.454, 11.9], [0.113, 1.126, 15.85], [4.188, 9.928, 17.789], [2.672, 7.858, 17.362]]}, "structure_after_r2SCAN": {"cell_angstrom": [10.5, 10.5, 29.0], "elements": "Si O Si O O Si Si O Si O O O O Si O Si O O O O Si O Si O O Si Si Si O O O O Si O O Si O O O Si O O O Si O Si O O O O O O O Si Si O O O O O O O Si Si Si O Si O O Si O O Hf Hf Hf Hf Hf O O O Hf Hf O Hf Hf O O O O O O Hf O O O O O O Hf Hf O Hf O O O O O O Hf O O O Hf O Hf O Hf Hf O O O O O Hf O Hf O O O O O Hf Hf O Hf Hf O O O O O O O O Rb Rb Rb Rb Rb O Rb O O Rb O Rb", "tags": "111100101001000000000101111000010101001010100010101100110001111111110011222122222111221121121212111112121112121222121121221212121221122121112122111111111111", "positions_angstrom": [[7.005, 4.748, 8.874], [5.183, 2.333, 11.496], [1.395, 0.718, 11.949], [-0.021, 8.894, 10.066], [0.617, 8.298, 5.578], [5.634, 7.336, 8.259], [5.262, 3.927, 11.117], [6.863, 6.361, 8.708], [10.214, 9.052, 11.677], [8.092, 10.269, 7.654], [0.619, 5.64, 5.714], [5.041, 7.935, 9.609], [3.835, 1.949, 5.088], [0.667, 4.243, 6.544], [4.625, 6.351, 7.432], [8.202, 0.136, 6.06], [4.425, 3.103, 7.329], [7.179, 9.641, 5.248], [0.771, 4.534, 8.142], [8.822, 2.155, 8.288], [4.677, 1.736, 8.168], [5.64, 4.159, 9.543], [8.435, 2.931, 6.922], [2.602, 9.047, 9.275], [6.581, 4.474, 11.967], [2.97, 6.077, 11.713], [4.147, 1.168, 10.992], [1.352, 7.004, 6.174], [7.817, 1.752, 5.937], [5.42, 7.312, 5.086], [9.778, 3.491, 6.222], [9.838, 7.525, 12.191], [3.579, 0.453, 5.731], [6.682, 0.319, 12.741], [2.006, 3.444, 6.111], [3.797, 8.715, 10.289], [9.753, 10.49, 5.579], [1.272, 7.04, 7.807], [3.323, 7.736, 11.472], [5.799, 8.831, 5.653], [4.525, 10.072, 10.882], [2.869, 7.014, 5.625], [2.979, 1.138, 12.102], [7.788, 0.97, 8.703], [6.238, 1.427, 8.492], [0.658, 9.84, 6.076], [8.168, 4.309, 9.937], [2.009, 0.063, 5.521], [10.41, 6.057, 10.01], [0.725, 9.852, 7.685], [7.888, 0.496, 10.204], [9.067, 10.087, 12.154], [3.978, 0.544, 7.309], [3.627, 3.347, 5.934], [10.38, 6.076, 11.629], [1.271, 0.562, 10.208], [5.976, 8.555, 7.246], [4.214, 4.76, 5.335], [7.401, 4.099, 7.445], [1.366, 5.8, 12.262], [1.088, 9.635, 12.37], [3.784, 1.737, 9.522], [8.079, 3.959, 11.534], [1.21, 5.925, 8.997], [7.871, 0.725, 11.823], [3.895, 4.642, 11.477], [1.128, 9.742, 9.255], [9.306, 4.908, 12.153], [4.566, 9.791, 5.17], [4.319, 6.324, 5.83], [0.413, 1.819, 12.41], [2.458, 5.944, 10.028], [5.328, 4.429, 21.059], [7.915, 2.676, 22.158], [2.665, 9.678, 22.15], [1.192, 4.364, 17.36], [7.917, 9.675, 22.155], [6.768, 0.929, 22.583], [3.919, 6.177, 20.575], [1.197, 6.178, 20.77], [0.081, 4.429, 21.062], [3.681, 6.156, 18.501], [2.4, 2.802, 16.829], [-1.494, 2.67, 18.357], [7.914, 6.174, 22.157], [3.959, 4.432, 22.534], [7.86, 0.99, 18.819], [-0.152, 4.38, 18.959], [-1.292, 7.931, 22.524], [2.637, 7.759, 18.501], [5.195, 6.093, 17.119], [0.081, 7.929, 21.054], [7.797, 6.978, 17.216], [6.767, 4.429, 22.586], [4.992, 9.835, 16.886], [-1.292, 4.424, 22.532], [2.727, 5.623, 16.399], [-0.124, 1.001, 18.882], [4.303, 5.974, 15.11], [1.267, 0.9, 16.8], [2.565, 0.912, 18.616], [5.33, 7.924, 21.056], [3.451, 6.129, 13.309], [1.194, 2.681, 20.774], [5.073, 0.914, 19.008], [5.035, 2.457, 17.0], [5.456, 7.609, 15.105], [-1.33, 2.671, 20.576], [3.624, 2.6, 18.499], [6.449, 6.175, 20.764], [5.197, 7.974, 18.872], [3.915, 2.687, 20.574], [5.331, 0.929, 21.056], [1.194, 9.679, 20.762], [-1.298, 9.856, 18.373], [3.957, 0.93, 22.523], [6.356, 0.841, 17.502], [3.54, 9.606, 18.379], [6.768, 7.922, 22.583], [7.493, 9.608, 17.189], [6.444, 2.68, 20.769], [1.518, 7.932, 22.581], [-0.38, 10.157, 16.691], [2.665, 2.68, 22.16], [-0.52, 7.978, 18.854], [0.079, 0.928, 21.056], [7.513, 2.466, 16.773], [1.518, 0.927, 22.581], [-0.178, 5.751, 16.755], [-1.333, 9.68, 20.57], [3.959, 7.929, 22.527], [6.128, 8.044, 17.032], [6.187, 4.13, 17.167], [1.517, 4.432, 22.591], [2.666, 6.179, 22.16], [-1.32, 6.153, 18.365], [3.917, 9.674, 20.567], [5.673, 4.541, 15.147], [2.535, 4.465, 18.836], [5.103, 4.27, 18.888], [-1.326, 6.174, 20.577], [1.527, 1.032, 14.907], [-1.292, 0.924, 22.53], [6.441, 9.676, 20.774], [0.248, 2.978, 10.127], [6.24, 8.042, 12.519], [3.471, 9.604, 14.28], [4.161, 2.366, 14.475], [8.253, 5.83, 14.868], [-0.14, 2.8, 16.831], [0.936, 3.542, 14.241], [7.867, 4.472, 18.258], [8.261, 2.39, 11.897], [-1.559, 0.977, 14.736], [2.368, 9.727, 16.764], [0.88, 7.931, 15.726]]}, "run_times": ["melt and quench of 2 cells with the learned potential PET-MAD, 64 runs (156 atoms): 2,021 to 5,232 s each on 4 vCPUs (AMD EPYC, Intel Xeon).", "r²SCAN relaxation, 121 runs (156 atoms): 140 to 1,164 s each on 16 vCPUs (AMD EPYC, Intel Xeon).", "HSE06 single point, 4 runs (156 atoms): 389 to 1,005 s each on 16 vCPUs (AMD EPYC, Intel Xeon)."]}